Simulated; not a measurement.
{"formula": "Ca2V2O7", "space_group": "P-1", "property": "large polarons", "method": {"name": "r²SCAN, by Fröhlich's model and Feynman's solution of it, from the band masses, the Born charges and the vibrations at Γ", "program": "dft", "known_error": "In our tests on six simple semiconductors and halides, the electrons' coupling lay within 20% of the value that follows from measurements in five (listed by Devreese, arXiv:cond-mat/0004497) and was half of it in CuCl (whose measured phonon we took from memory), and holes, edges of d or f bands and compounds of Pb, Bi or Po weren't tested."}, "notes": ["Masses are in electron masses, at the polar phonons' energy from each band edge, and α is the Fröhlich coupling. The model leaves out short-range forces, which can trap a carrier whatever its α.", "Here k is in the reciprocal vectors of the cell that is given.", "The remaining notes are on the crystal's structure and ground state.", "In our tests on thirteen oxides of pentavalent V, the gap in r²SCAN was from 13% narrower than the measured one to 30% wider, and more often wider."], "values": {"electron_frohlich_coupling": 18.1, "electron_polaron_binding_meV": null, "electron_polaron_mass_m_e": null, "hole_frohlich_coupling": 6.87, "hole_polaron_binding_meV": null, "hole_polaron_mass_m_e": null, "mean_longitudinal_polar_phonon_meV": 61}, "structure": {"cell": {"a": 6.661, "b": 6.942, "c": 7.023, "alpha": 85.83, "beta": 63.81, "gamma": 82.68}, "sites": [["Ca", "2i", 0.236, 0.448, 0.2374], ["Ca", "2i", 0.244, 0.841, 0.8293], ["V", "2i", 0.2246, 0.9492, 0.3447], ["V", "2i", 0.3021, 0.3335, 0.7337], ["O", "2i", 0.0384, 0.9045, 0.63], ["O", "2i", 0.1402, 0.1809, 0.9214], ["O", "2i", 0.1555, 0.4465, 0.6036], ["O", "2i", 0.2547, 0.7861, 0.1711], ["O", "2i", 0.3643, 0.5061, 0.8603], ["O", "2i", 0.3886, 0.1294, 0.2379], ["O", "2i", 0.4524, 0.8, 0.4364]], "relaxed_in": "r²SCAN", "starting_structure": "a calculated one from the Materials Project"}, "ground_state": {"method": "r²SCAN", "program": "dft", "energy_above_hull_meV_per_atom": 0, "magnetic_order": "none"}, "notes_on_the_results": {"notes": ["ε∞ is 3.78 and ε₀ is 13.6, and 1/ε∞ − 1/ε₀, as a mean over directions, is 0.189. The longitudinal polar modes that screen most lie between 32 and 120 meV. One mean stands for them only roughly.", "Electrons, at the zone-boundary point k = (0.5, 0, 0): the conductivity mass is 27, and α uses ⟨√m⟩² = 38. Summed over the polar modes, α is 18.15, and with a mean phonon of 61 meV the length √(ħ/2mω) is 1.3 Å. The polaron is bound by 2310 meV, and its mass is 99000. With the band's anisotropy, the coupling is taken to add to the polaron's mass as α = 21.27 would in a round band. By direction and band, the masses run from about 16 to 200 or more, so one mass stands for them only roughly. The polaron's binding and mass count as no value, since so strongly coupled a carrier may well trap itself and hop, which a large polaron's model doesn't describe.", "Holes, at the zone-boundary point k = (0, 0.5, 0.5): the conductivity mass is 5.0, and α uses ⟨√m⟩² = 5.5. Summed over the polar modes, α is 6.87, and with a mean phonon of 61 meV the length √(ħ/2mω) is 3.4 Å. The polaron is bound by 485 meV, and its mass is 92. By direction and band, the masses run from about 3.0 to 9.2 or more, so one mass stands for them only roughly. The polaron's binding and mass count as no value, since so strongly coupled a carrier may well trap itself and hop, which a large polaron's model doesn't describe."]}, "run_times": {"this_property": ["r²SCAN DFPT Γ-point phonons, permittivity and Born charges with their ground state (22 atoms, 36 k-points, 144-point k-mesh for the field's response in a reduced basis): 16 min on 16 vCPUs (AMD EPYC).", "r²SCAN single point with band energies, 2 runs (22 atoms, 36 k-points, bands at 189 k-points): 16 to 18 s each on 16 vCPUs (AMD EPYC).", "Together these used 4.5 vCPU-hours."]}}